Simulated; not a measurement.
{"formula": "CeSm3N4", "space_group": "Cmmm", "property": "band gap", "method": {"name": "HSE06, without phonons or spin–orbit coupling", "program": "our DFT code", "known_error": "In our tests HSE06 left no gap in two magnets that are measured to have one of about 1 eV or more."}, "notes": ["The calculation keeps the crystal's symmetry, so it could miss a gap that needs orbitals or charges to order, or atoms to pair.", "The remaining notes are on the crystal's structure and ground state.", "Sm is calculated as trivalent, with its 4f electrons held in the core, so their moment and levels are left out. Its PAW file is pslibrary's, regenerated with an added f projector that was set by agreement with VASP.", "r²SCAN leaves the 4f electron of trivalent Ce at the Fermi level, which can make an insulator a metal. A partly filled 4f shell has several states in r²SCAN, and a calculation can end in one that is up to 0.1 eV per atom above the lowest.", "r²SCAN can give a metal moments that are too large, or that the real one lacks, and can choose the wrong order."], "caution": "Some of these results are doubtful; see the notes after them.", "values": {"band_gap_eV": 0.0, "sizes_of_the_largest_moments_within_atomic_spheres_μB": {"Ce": 0.78}}, "structure": {"cell": {"a": 7.152, "b": 10.091, "c": 3.576}, "sites": [["Ce", "2a", 0, 0, 0], ["Sm", "2b", 0.5, 0, 0], ["Sm", "4f", 0.25, 0.25, 0.5], ["N", "4h", 0.2467, 0, 0.5], ["N", "4i", 0, 0.247, 0]], "relaxed_in": "r²SCAN", "starting_structure": "a calculated one from the Alexandria database"}, "ground_state": {"method": "r²SCAN", "program": "our DFT code", "energy_above_hull_meV_per_atom": 4, "band_gap_eV": 0.0, "magnetic_order_without_the_4f_moments_of_Sm": "antiferromagnetic", "kind_of_order_is_decided_in_this_method": false}, "notes_on_the_results": {"notes": ["HSE06's state is the lower of two that were found with the d or f orbitals filled differently, by 27 meV per atom.", "The remaining notes are on the crystal's structure and ground state.", "The magnetic order is undecided, since the lowest states are too close to rank with confidence."]}, "run_times": {"this_property": ["Our DFT code, HSE06 single point with band energies (16 atoms, 72 k-points, bands at 7 k-points, spin-polarised): 16 min on 16 vCPUs (Intel Xeon).", "Our DFT code, HSE06 single point with band energies (16 atoms, 72 k-points, bands at 7 k-points, spin-polarised): 13 min on 32 vCPUs (Intel Xeon).", "Our DFT code, PBEsol+U single point, 2 runs (16 atoms, 8 k-points, spin-polarised): 18 to 27 s each on 4 vCPUs (Intel Xeon).", "Our DFT code, PBEsol+U search for the lowest filling of the orbitals (16 atoms, 8 k-points, spin-polarised, light settings): 73 s on 4 vCPUs (Intel Xeon).", "Together these used 11 vCPU-hours."]}}